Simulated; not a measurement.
{"material": "Si₀.₄₃₇₅Ge₀.₅₆₂₅/Si₀.₉₃₇₅Ge₀.₀₆₂₅ on Si₀.₇₅Ge₀.₂₅(001)", "family": "junctions of silicon, germanium and tin", "design": {"substrate": "Si0.75Ge0.25", "face": "001", "first": "Si0.4375Ge0.5625", "second": "Si0.9375Ge0.0625"}, "junction": "Si₀.₄₃₇₅Ge₀.₅₆₂₅/Si₀.₉₃₇₅Ge₀.₀₆₂₅ on Si₀.₇₅Ge₀.₂₅(001)", "substrate": "Si0.75Ge0.25", "face": "001", "method": "VASP. Each layer is strained to the substrate's lattice and relaxed in r²SCAN+rVV10. Its band edges are HSE06's, plus the shift that spin–orbit coupling gives the valence edge in r²SCAN. A superlattice of the two, relaxed in r²SCAN, lines them up. An alloy's conduction edge is the centre of its lowest unfolded valley. Its valence edge comes from the centre of its cell's three top levels, split again by the standard three-band formula, with its parents' calculated splitting under this strain and the cell's own strength of spin–orbit coupling.", "check_against_measurements": {"summary": "Against 19 measured junctions on (001), the barrier for holes missed by 0.10 eV on average, which passed narrowly. Most were measured by only one laboratory each, 17 have pure silicon as one side, and only three differ in tin, by up to 10%. The four barriers for electrons all join silicon to alloys with at most 35% germanium, so those in germanium-rich or tin alloys are unchecked, as are junctions of germanium with its tin alloys, the (110) face and the gaps.", "properties": {"barrier for holes": {"bar": "met", "least_change_taken_as_resolved": "0.2 eV"}, "barrier for electrons": {"bar": "missed, with only four measured junctions against the six needed, though those were 0.05 eV off on average", "least_change_taken_as_resolved": "0.2 eV"}}}, "limits": "The atoms are at rest and the interfaces abrupt. Each layer is taken as coherent and uniform, whether or not it could be grown so. This method's gaps are mostly too small, by up to about 0.3 eV in cubic III–V compounds, 0.5 in cubic II–VI ones and 0.9 in ZnO, so it can close a narrow gap that is really open. Against the centre of the top levels in cells of 256 atoms, in r²SCAN without spin–orbit coupling, an alloy's valence edge was mostly within 0.04 eV, but up to 0.12 too low in alloys of very unlike anions, whose highest, partly localised level lay up to 0.18 above it. The small cell also mixes the valleys, so the conduction edge can lie 0.3 eV above the cell's lowest level, and is then uncertain by about 0.1.", "definition": "A barrier is the step in energy that a carrier meets in passing from the first layer into the second, as the mean of the superlattice's two interfaces. For electrons it is the second layer's conduction edge less the first's, and for holes the first layer's valence edge less the second's.", "barriers_eV": {"HSE06": {"electrons": -0.308, "holes": 0.375}, "HSE06 with spin–orbit coupling": {"electrons": -0.308, "holes": 0.432}}, "alignment_as_calculated": "of type II, with electrons in the second layer and holes in the first, whose edges lie 0.55 eV apart", "first_layer": {"material": "Si0.4375Ge0.5625", "cell": "one special quasirandom structure of 32 atoms", "unstrained_a_by_Vegards_law_A": 5.555, "mean_strain_in_plane_percent": -1.24, "strain_along_growth_axis_percent": 0.64, "mean_tensile_stress_in_plane_GPa": -1.8, "mean_bond_lengths_A": {"Ge–Ge": 2.427, "Si–Ge": 2.385, "Si–Si": 2.347}, "band_gap_eV": {"HSE06": 0.918, "HSE06 with spin–orbit coupling": 0.854}, "HSE06_valleys_above_conduction_edge_eV": {"Δ": [0.0, 0.0, 0.15], "X": [0.13, 0.14, 0.28], "L": [0.47, 0.48, 0.48, 0.46], "Γ": [1.5]}, "splitting_of_top_two_valence_bands_from_its_parents_under_this_strain_eV": 0.079, "small_cells_own_highest_level_above_the_valence_edge_eV": 0.001, "structure_before_relaxing": {"cell_A": [[7.758, 0.0, 0.0], [0.0, 7.758, 0.0], [0.0, 0.0, 11.241]], "symbols": ["Si", "Ge", "Ge", "Si", "Si", "Si", "Ge", "Si", "Ge", "Ge", "Si", "Si", "Ge", "Ge", "Si", "Ge", "Ge", "Si", "Ge", "Si", "Ge", "Si", "Ge", "Ge", "Ge", "Ge", "Si", "Ge", "Ge", "Si", "Si", "Ge"], "positions_A": [[0.0, 0.0, 0.703], [1.94, 0.0, 2.108], [1.94, 1.94, 3.513], [0.0, 1.94, 4.918], [0.0, 0.0, 6.323], [1.94, 0.0, 7.728], [1.94, 1.94, 9.134], [0.0, 1.94, 10.539], [0.0, 3.879, 0.703], [1.94, 3.879, 2.108], [1.94, 5.819, 3.513], [0.0, 5.819, 4.918], [0.0, 3.879, 6.323], [1.94, 3.879, 7.728], [1.94, 5.819, 9.134], [0.0, 5.819, 10.539], [3.879, 0.0, 0.703], [5.819, 0.0, 2.108], [5.819, 1.94, 3.513], [3.879, 1.94, 4.918], [3.879, 0.0, 6.323], [5.819, 0.0, 7.728], [5.819, 1.94, 9.134], [3.879, 1.94, 10.539], [3.879, 3.879, 0.703], [5.819, 3.879, 2.108], [5.819, 5.819, 3.513], [3.879, 5.819, 4.918], [3.879, 3.879, 6.323], [5.819, 3.879, 7.728], [5.819, 5.819, 9.134], [3.879, 5.819, 10.539]]}, "structure_after_relaxing": {"cell_A": [[7.758, 0.0, 0.0], [0.0, 7.758, 0.0], [0.0, 0.0, 11.181]], "symbols": ["Si", "Ge", "Ge", "Si", "Si", "Si", "Ge", "Si", "Ge", "Ge", "Si", "Si", "Ge", "Ge", "Si", "Ge", "Ge", "Si", "Ge", "Si", "Ge", "Si", "Ge", "Ge", "Ge", "Ge", "Si", "Ge", "Ge", "Si", "Si", "Ge"], "positions_A": [[-0.029, 0.014, 0.699], [1.906, -0.02, 2.101], [1.933, 1.932, 3.551], [-0.008, 1.908, 4.935], [-0.001, -0.014, 6.289], [1.907, -0.023, 7.669], [1.901, 1.899, 9.086], [-0.01, 1.908, 10.504], [-0.0, 3.865, 0.671], [1.927, 3.902, 2.13], [1.904, 5.829, 3.519], [-0.006, 5.852, 4.882], [-0.03, 3.893, 6.26], [1.927, 3.899, 7.697], [1.93, 5.854, 9.057], [-0.008, 5.854, 10.449], [3.909, -0.016, 0.726], [5.852, -0.022, 2.102], [5.826, 1.9, 3.522], [3.888, 1.926, 4.911], [3.879, 0.013, 6.318], [5.85, -0.021, 7.669], [5.857, 1.933, 9.057], [3.887, 1.928, 10.477], [3.879, 3.897, 0.699], [5.831, 3.901, 2.13], [5.856, 5.855, 3.494], [3.886, 5.831, 4.853], [3.91, 3.864, 6.289], [5.832, 3.901, 7.694], [5.828, 5.827, 9.031], [3.886, 5.832, 10.418]]}}, "second_layer": {"material": "Si0.9375Ge0.0625", "cell": "one special quasirandom structure of 32 atoms", "unstrained_a_by_Vegards_law_A": 5.445, "mean_strain_in_plane_percent": 0.75, "strain_along_growth_axis_percent": -0.63, "mean_tensile_stress_in_plane_GPa": 1.4, "mean_bond_lengths_A": {"Si–Ge": 2.394, "Si–Si": 2.361}, "band_gap_eV": {"HSE06": 0.985, "HSE06 with spin–orbit coupling": 0.978}, "HSE06_valleys_above_conduction_edge_eV": {"Δ": [0.13, 0.13, 0.0], "X": [0.26, 0.26, 0.12], "L": [1.04, 1.04, 1.04, 1.04], "Γ": [2.2]}, "splitting_of_top_two_valence_bands_from_its_parents_under_this_strain_eV": 0.081, "small_cells_own_highest_level_above_the_valence_edge_eV": 0.003, "structure_before_relaxing": {"cell_A": [[7.758, 0.0, 0.0], [0.0, 7.758, 0.0], [0.0, 0.0, 10.813]], "symbols": ["Si", "Si", "Si", "Si", "Si", "Si", "Si", "Si", "Si", "Si", "Si", "Si", "Si", "Si", "Si", "Si", "Si", "Si", "Si", "Si", "Si", "Ge", "Si", "Si", "Si", "Si", "Si", "Si", "Si", "Si", "Si", "Ge"], "positions_A": [[0.0, 0.0, 0.676], [1.94, 0.0, 2.028], [1.94, 1.94, 3.379], [0.0, 1.94, 4.731], [0.0, 0.0, 6.083], [1.94, 0.0, 7.434], [1.94, 1.94, 8.786], [0.0, 1.94, 10.138], [0.0, 3.879, 0.676], [1.94, 3.879, 2.028], [1.94, 5.819, 3.379], [0.0, 5.819, 4.731], [0.0, 3.879, 6.083], [1.94, 3.879, 7.434], [1.94, 5.819, 8.786], [0.0, 5.819, 10.138], [3.879, 0.0, 0.676], [5.819, 0.0, 2.028], [5.819, 1.94, 3.379], [3.879, 1.94, 4.731], [3.879, 0.0, 6.083], [5.819, 0.0, 7.434], [5.819, 1.94, 8.786], [3.879, 1.94, 10.138], [3.879, 3.879, 0.676], [5.819, 3.879, 2.028], [5.819, 5.819, 3.379], [3.879, 5.819, 4.731], [3.879, 3.879, 6.083], [5.819, 3.879, 7.434], [5.819, 5.819, 8.786], [3.879, 5.819, 10.138]]}, "structure_after_relaxing": {"cell_A": [[7.758, 0.0, 0.0], [0.0, 7.758, 0.0], [0.0, 0.0, 10.821]], "symbols": ["Si", "Si", "Si", "Si", "Si", "Si", "Si", "Si", "Si", "Si", "Si", "Si", "Si", "Si", "Si", "Si", "Si", "Si", "Si", "Si", "Si", "Ge", "Si", "Si", "Si", "Si", "Si", "Si", "Si", "Si", "Si", "Ge"], "positions_A": [[-0.0, 0.001, 0.675], [1.936, 0.004, 2.033], [1.936, 1.943, 3.382], [0.004, 1.943, 4.73], [0.024, 0.003, 6.062], [1.936, 0.003, 7.434], [1.939, 1.94, 8.792], [0.003, 1.943, 10.15], [0.003, 3.878, 0.681], [1.936, 3.875, 2.034], [1.94, 5.815, 3.376], [0.004, 5.815, 4.729], [0.001, 3.876, 6.082], [1.936, 3.876, 7.435], [1.916, 5.818, 8.772], [0.004, 5.815, 10.149], [3.879, 0.024, 0.695], [5.822, 0.004, 2.034], [5.822, 1.939, 3.387], [3.875, 1.943, 4.73], [3.855, -0.0, 6.068], [5.822, 0.003, 7.435], [5.819, 1.963, 8.813], [3.876, 1.943, 10.15], [3.876, 3.855, 0.701], [5.822, 3.875, 2.035], [5.818, 5.819, 3.382], [3.875, 5.815, 4.73], [3.879, 3.879, 6.088], [5.823, 3.876, 7.436], [5.843, 5.795, 8.792], [3.876, 5.815, 10.15]]}}, "superlattice_before_relaxing": {"cell_A": [[7.758, 0.0, 0.0], [0.0, 7.758, 0.0], [0.0, 0.0, 33.003]], "symbols": ["Si", "Ge", "Ge", "Si", "Si", "Si", "Ge", "Si", "Ge", "Ge", "Si", "Si", "Ge", "Ge", "Si", "Ge", "Ge", "Si", "Ge", "Si", "Ge", "Si", "Ge", "Ge", "Ge", "Ge", "Si", "Ge", "Ge", "Si", "Si", "Ge", "Si", "Ge", "Ge", "Si", "Ge", "Ge", "Si", "Si", "Ge", "Si", "Ge", "Si", "Ge", "Ge", "Si", "Ge", "Si", "Si", "Si", "Si", "Si", "Si", "Si", "Si", "Si", "Si", "Si", "Si", "Si", "Si", "Si", "Si", "Si", "Si", "Si", "Si", "Si", "Ge", "Si", "Si", "Si", "Si", "Si", "Si", "Si", "Si", "Si", "Ge", "Si", "Si", "Si", "Si", "Si", "Si", "Si", "Si", "Si", "Si", "Si", "Si", "Si", "Si", "Si", "Si"], "positions_A": [[7.73, 0.014, 0.699], [1.906, 7.738, 2.101], [1.933, 1.932, 3.551], [7.751, 1.908, 4.935], [7.757, 7.745, 6.289], [1.907, 7.736, 7.669], [1.901, 1.899, 9.086], [7.749, 1.908, 10.504], [7.758, 3.865, 0.671], [1.927, 3.902, 2.13], [1.904, 5.829, 3.519], [7.752, 5.852, 4.882], [7.729, 3.893, 6.26], [1.927, 3.899, 7.697], [1.93, 5.854, 9.057], [7.751, 5.854, 10.449], [3.909, 7.742, 0.726], [5.852, 7.736, 2.102], [5.826, 1.9, 3.522], [3.888, 1.926, 4.911], [3.879, 0.013, 6.318], [5.85, 7.737, 7.669], [5.857, 1.933, 9.057], [3.887, 1.928, 10.477], [3.879, 3.897, 0.699], [5.831, 3.901, 2.13], [5.856, 5.855, 3.494], [3.886, 5.831, 4.853], [3.91, 3.864, 6.289], [5.832, 3.901, 7.694], [5.828, 5.827, 9.031], [3.886, 5.832, 10.418], [7.73, 0.014, 11.88], [1.906, 7.738, 13.282], [1.933, 1.932, 14.732], [7.751, 1.908, 16.115], [7.758, 3.865, 11.852], [1.927, 3.902, 13.311], [1.904, 5.829, 14.7], [7.752, 5.852, 16.063], [3.909, 7.742, 11.907], [5.852, 7.736, 13.282], [5.826, 1.9, 14.702], [3.888, 1.926, 16.092], [3.879, 3.897, 11.879], [5.831, 3.901, 13.31], [5.856, 5.855, 14.674], [3.886, 5.831, 16.034], [7.758, 0.001, 17.446], [1.936, 0.004, 18.804], [1.936, 1.943, 20.153], [0.004, 1.943, 21.5], [0.024, 0.003, 22.833], [1.936, 0.003, 24.205], [1.939, 1.94, 25.563], [0.003, 1.943, 26.92], [0.003, 3.878, 17.452], [1.936, 3.875, 18.805], [1.94, 5.815, 20.147], [0.004, 5.815, 21.5], [0.001, 3.876, 22.853], [1.936, 3.876, 24.206], [1.916, 5.818, 25.543], [0.004, 5.815, 26.92], [3.879, 0.024, 17.466], [5.822, 0.004, 18.805], [5.822, 1.939, 20.158], [3.875, 1.943, 21.501], [3.855, 7.758, 22.839], [5.822, 0.003, 24.206], [5.819, 1.963, 25.583], [3.876, 1.943, 26.921], [3.876, 3.855, 17.472], [5.822, 3.875, 18.805], [5.818, 5.819, 20.153], [3.875, 5.815, 21.5], [3.879, 3.879, 22.859], [5.823, 3.876, 24.207], [5.843, 5.795, 25.563], [3.876, 5.815, 26.921], [7.758, 0.001, 28.267], [1.936, 0.004, 29.625], [1.936, 1.943, 30.974], [0.004, 1.943, 32.322], [0.003, 3.878, 28.273], [1.936, 3.875, 29.626], [1.94, 5.815, 30.968], [0.004, 5.815, 32.321], [3.879, 0.024, 28.288], [5.822, 0.004, 29.626], [5.822, 1.939, 30.979], [3.875, 1.943, 32.322], [3.876, 3.855, 28.293], [5.822, 3.875, 29.627], [5.818, 5.819, 30.974], [3.875, 5.815, 32.322]]}, "superlattice_after_relaxing": {"cell_A": [[7.758, 0.0, 0.0], [0.0, 7.758, 0.0], [0.0, 0.0, 33.003]], "symbols": ["Si", "Ge", "Ge", "Si", "Si", "Si", "Ge", "Si", "Ge", "Ge", "Si", "Si", "Ge", "Ge", "Si", "Ge", "Ge", "Si", "Ge", "Si", "Ge", "Si", "Ge", "Ge", "Ge", "Ge", "Si", "Ge", "Ge", "Si", "Si", "Ge", "Si", "Ge", "Ge", "Si", "Ge", "Ge", "Si", "Si", "Ge", "Si", "Ge", "Si", "Ge", "Ge", "Si", "Ge", "Si", "Si", "Si", "Si", "Si", "Si", "Si", "Si", "Si", "Si", "Si", "Si", "Si", "Si", "Si", "Si", "Si", "Si", "Si", "Si", "Si", "Ge", "Si", "Si", "Si", "Si", "Si", "Si", "Si", "Si", "Si", "Ge", "Si", "Si", "Si", "Si", "Si", "Si", "Si", "Si", "Si", "Si", "Si", "Si", "Si", "Si", "Si", "Si"], "positions_A": [[7.735, -0.003, 0.693], [1.909, 7.739, 2.098], [1.933, 1.929, 3.553], [7.751, 1.907, 4.936], [7.757, 7.743, 6.289], [1.906, 7.734, 7.671], [1.899, 1.897, 9.091], [7.748, 1.906, 10.512], [7.758, 3.88, 0.672], [1.929, 3.9, 2.134], [1.906, 5.831, 3.518], [7.751, 5.853, 4.878], [7.728, 3.894, 6.26], [1.927, 3.899, 7.7], [1.929, 5.855, 9.061], [7.75, 5.855, 10.455], [3.904, 7.75, 0.7], [5.849, 7.738, 2.088], [5.827, 1.895, 3.521], [3.889, 1.925, 4.913], [3.88, 0.012, 6.321], [5.851, 7.736, 7.671], [5.858, 1.931, 9.06], [3.888, 1.926, 10.483], [3.879, 3.887, 0.689], [5.828, 3.898, 2.132], [5.854, 5.858, 3.488], [3.887, 5.831, 4.853], [3.912, 3.864, 6.291], [5.834, 3.901, 7.697], [5.829, 5.827, 9.034], [3.887, 5.834, 10.422], [7.728, 0.013, 11.892], [1.905, 7.737, 13.295], [1.936, 1.935, 14.742], [7.753, 1.935, 16.125], [7.758, 3.865, 11.86], [1.929, 3.905, 13.32], [1.905, 5.828, 14.716], [7.754, 5.827, 16.085], [3.911, 7.741, 11.92], [5.853, 7.735, 13.304], [5.824, 1.909, 14.718], [3.886, 1.929, 16.117], [3.879, 3.897, 11.884], [5.829, 3.903, 13.318], [5.855, 5.847, 14.697], [3.884, 5.831, 16.063], [7.758, -0.005, 17.456], [1.939, -0.002, 18.805], [1.938, 1.949, 20.138], [0.005, 1.945, 21.49], [0.025, 0.005, 22.826], [1.936, 0.005, 24.2], [1.939, 1.941, 25.558], [0.005, 1.945, 26.916], [-0.008, 3.886, 17.443], [1.94, 3.882, 18.78], [1.941, 5.811, 20.143], [0.005, 5.814, 21.496], [0.001, 3.875, 22.849], [1.936, 3.876, 24.201], [1.915, 5.818, 25.538], [0.005, 5.814, 26.917], [3.88, 0.015, 17.469], [5.82, -0.002, 18.809], [5.821, 1.942, 20.15], [3.875, 1.945, 21.494], [3.854, 7.76, 22.833], [5.822, 0.004, 24.201], [5.819, 1.965, 25.581], [3.874, 1.946, 26.918], [3.887, 3.866, 17.448], [5.819, 3.883, 18.801], [5.818, 5.818, 20.156], [3.874, 5.815, 21.499], [3.878, 3.879, 22.855], [5.823, 3.875, 24.202], [5.843, 5.794, 25.56], [3.874, 5.813, 26.918], [7.758, 0.002, 28.259], [1.936, 0.005, 29.615], [1.934, 1.928, 30.983], [-0.005, 1.91, 32.326], [0.007, 3.877, 28.272], [1.933, 3.873, 29.64], [1.935, 5.829, 30.968], [-0.005, 5.846, 32.312], [3.879, 0.026, 28.28], [5.822, 0.005, 29.614], [5.824, 1.936, 30.971], [3.883, 1.935, 32.313], [3.872, 3.854, 28.297], [5.825, 3.874, 29.621], [5.822, 5.822, 30.956], [3.883, 5.823, 32.296]]}, "run_times": ["r²SCAN+rVV10 relaxation of a strained layer in VASP, 2 runs (32 atoms): 861 to 1,012 s each on 16 vCPUs (AMD EPYC).", "r²SCAN and HSE06 levels of a strained layer in VASP, 2 runs (32 atoms): 557 to 1,618 s each on 16 vCPUs (AMD EPYC).", "r²SCAN levels of a strained layer, without and with spin–orbit coupling, in VASP, 2 runs (32 atoms): 427 to 751 s each on 16 vCPUs (AMD EPYC).", "r²SCAN relaxation of the superlattice in VASP (96 atoms): 780 s on 60 vCPUs (Intel Xeon)."]}